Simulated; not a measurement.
{"formula": "V2Fe2Au", "space_group": "P4/mbm", "property": "Bader charges", "method": {"name": "r²SCAN, with Bader's analysis of the density", "program": "our DFT code", "known_error": "In our tests on over 100 crystals, our DFT code's and VASP's mean charges of an element differed by 0.01 e in the median, and by about 0.3 e at most, in perchlorates, where our DFT code's match a calculation with all the electrons."}, "notes": ["A Bader charge is not an oxidation state: in a salt it's usually smaller, and in an alloy it also counts how the atoms share the space.", "Our own script averages the atoms' charges, and gives any maximum of the density on a bond between two like atoms of a non-metal or metalloid to those atoms.", "Electrons between the atoms, as in an electride, count as an atom's unless the density has a maximum there.", "The values leave out spin–orbit coupling.", "The remaining notes are on the crystal's structure and ground state.", "r²SCAN puts the magnetic metals Cr, Fe and Co too low in energy beside many of their compounds, so one that has been made can seem unstable, most of all where that element is among its competing phases.", "r²SCAN can give a metal moments that are too large, or that the real one lacks, and can choose the wrong order.", "r²SCAN's large moments on V made several metals' volumes over 5% too large in our tests."], "structure": {"cell": {"a": 6.933, "c": 2.843}, "sites": [["V", "4g", 0.1652, 0.6652, 0], ["Fe", "4h", 0.3696, 0.8696, 0.5], ["Au", "2b", 0, 0, 0.5]], "relaxed_in": "r²SCAN", "starting_structure": "a calculated one from the Alexandria database"}, "values": {"mean_charges_e": {"V": 0.93, "Fe": -0.49, "Au": -0.89}, "mean_basin_volumes_Å3": {"V": 10.5, "Fe": 13.6, "Au": 20.2}}, "ground_state": {"method": "r²SCAN", "program": "our DFT code", "energy_above_hull_meV_per_atom": 226, "magnetic_order": "ferrimagnetic"}, "run_times": {"this_property": ["Our DFT code, r²SCAN single point with Bader charges (10 atoms, 600 k-points, spin-polarised): 2.5 min on 4 vCPUs (Intel Xeon)."]}}